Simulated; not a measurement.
{"formula": "CuMn2S4", "space_group": "Fd-3m", "property": "plasma frequency and Fermi velocity", "method": {"name": "r²SCAN", "program": "The DFT code and BoltzTraP2 26.3.1", "known_error": "In our tests on 28 metals, its plasma frequencies missed the measured ones by 13% in the median and were mostly too high, most of all in the magnets Fe and FeSn, at 1.7 and 2.6 times the measured."}, "notes": ["BoltzTraP2 interpolated the bands from 84 irreducible k-points. The sums over the Fermi surface are at 300 K, without spin–orbit coupling. The plasma frequency is Drude's, unscreened. All electrons are taken to have one mean free path λ, which isn't calculated. Correlations that make electrons heavier are left out.", "These are the figures of the magnetic order that is given, and can change much with that order.", "The remaining notes are on the crystal's structure and ground state.", "Without a U, r²SCAN can turn an insulating sulfide or selenide with moments into a metal, as r²SCAN did GaV₄S₈ in our tests, though most such metals had no gap in HSE06 either.", "r²SCAN can give a metal moments that are too large, or that the real one lacks, and can choose the wrong order."], "structure": {"origin_choice": 2, "cell": {"a": 9.895}, "sites": [["Cu", "8a", 0.125, 0.125, 0.125], ["Mn", "16d", 0.5, 0.5, 0.5], ["S", "32e", 0.2568, 0.2568, 0.2568]], "relaxed_in": "r²SCAN", "starting_structure": "a calculated one, made by putting other elements into a structure from the Materials Project or the Crystallography Open Database and relaxing it with the learned potential PET-OMat"}, "values": {"plasma_frequency_eV": 2.23, "rms_fermi_velocity_1e5_m_per_s": 2.89, "resistivity_times_mean_free_path_1e-16_ohm_m2": 32.6, "spin_polarisation_of_current_percent": 100}, "ground_state": {"method": "r²SCAN", "program": "dft", "energy_above_hull_meV_per_atom": 0, "magnetic_order": "ferromagnetic"}, "notes_on_the_results": {"notes": ["The mean plasma frequency is 2.23 eV for the majority spin and 0.01 eV for the minority spin, which add in squares. In these sums the two spins have 0.40 and 0.00 states per eV and atom. With one relaxation time, the current's spin polarisation is 100%, in favour of the majority spin."]}, "run_times": {"this_property": ["r²SCAN single point with band energies, 5 runs (14 atoms, 7×7×7 k-mesh, spin-polarised): from 10 s (bands at 20 k-points) to 57 s (bands at 320 k-points) on 16 vCPUs (AMD EPYC), summing to 2.4 min.", "BoltzTraP2, band interpolation and Boltzmann transport, 3 runs (14 atoms, 16 bands): from 3 s (20 irreducible k-points) to 4 s (84 irreducible k-points) on 4 vCPUs (AMD EPYC), summing to 11 s.", "Together these used 40 vCPU-minutes."]}}